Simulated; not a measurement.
{"formula": "Ca2GaIrO6", "space_group": "P2_1/c", "property": "effective masses", "method": {"name": "r²SCAN without spin–orbit coupling or phonons, as the bare bands' conductivity masses, averaged over each edge's carriers at 300 K", "program": "The DFT code and BoltzTraP2 26.3.1"}, "notes": ["A carrier's mass is the harmonic mean over directions.", "The distance to the next band is the least at one k-point, among the states within 0.1 eV of the edge.", "Spin–orbit coupling on its heavy atoms can change the masses markedly.", "The moments are held in their order, which a real crystal may have lost at 300 K. Another order, even of nearly the same energy, can halve or double a heavy mass.", "The remaining notes are on the crystal's structure and ground state.", "The magnetic orders were compared without spin–orbit coupling, which is strong on Ir, and can change which is lowest.", "r²SCAN can choose the wrong magnetic order, or give one to a crystal that really has none."], "caution": "Some of these results are doubtful; see the notes after them.", "values": {"electron_mass_mₑ": 7.9, "electron_masses_by_direction_mₑ": {"at 13° from the normal to the bc plane": 3.9, "at 13° from c": 9.8, "along b": 47}, "electron_density_of_states_mass_mₑ": 9.6, "effective_density_of_conduction_states_at_300_K_per_cm3": 7.5e+20, "distance_to_the_next_conduction_band_of_its_spin_eV": 0.0, "hole_mass_mₑ": 11, "hole_masses_by_direction_mₑ": {"at 17° from the normal to the bc plane": 7.2, "at 17° from c": 13, "along b": 19}, "hole_density_of_states_mass_mₑ": 10, "effective_density_of_valence_states_at_300_K_per_cm3": 8.4e+20, "distance_to_the_next_valence_band_of_its_spin_eV": 0.0}, "structure": {"cell": {"a": 5.357, "b": 5.471, "c": 9.36, "beta": 125.3}, "sites": [["Ca", "4e", 0.2593, 0.0529, 0.7476], ["Ga", "2a", 0, 0, 0], ["Ir", "2d", 0.5, 0, 0.5], ["O", "4e", 0.1578, 0.0234, 0.247], ["O", "4e", 0.2498, 0.7072, 0.0489], ["O", "4e", 0.3481, 0.21, 0.0431]], "relaxed_in": "r²SCAN", "starting_structure": "a calculated one from the Alexandria database"}, "ground_state": {"method": "r²SCAN", "program": "dft", "energy_above_hull_meV_per_atom": 29, "magnetic_order": "antiferromagnetic"}, "notes_on_the_results": {"notes": ["The gap of these bands, 0.26 eV, is well under HSE06's, 1.45, but HSE06 can overstate the gaps of such compounds, so either may be the nearer.", "The real crystal may be a metal, without these band edges.", "The magnetic cell is twice as large as the crystal's primitive cell. That folds the bands, so the next band can be the same one, brought from another wavevector.", "The remaining notes are on the crystal's structure and ground state.", "The ground state's band edges weren't searched for again with spin–orbit coupling, so its gap with that may be too wide.", "Without a U, the gap in r²SCAN of a compound with moments on an open d shell can be several times too narrow.", "By the formula's charges, its Ir has four 5d electrons, and in an octahedron spin–orbit coupling usually leaves such an ion with no moment (J = 0). So the real crystal may well have no moments on Ir, and no order of them. In our tests K₂OsBr₆ and Ba₂YIrO₆ kept their moments even with the coupling, though both are really non-magnetic (Warzanowski et al., doi:10.1103/PhysRevB.108.125120, 2023; and Hammerath et al., arXiv:1707.06027, 2017)."], "on_the_method": {"known_error": "We have no test on magnets or on bands as narrow as its electrons' and holes', whose masses depend strongly on the functional, and whose real carriers often hop as small polarons."}}, "run_times": {"this_property": ["r²SCAN single point with band energies, 7 runs (40 atoms, 240 k-points, spin-polarised): from 98 s (bands at 1 k-point) to 9.3 min (bands at 320 k-points) on 16 vCPUs (AMD EPYC), summing to 37 min.", "BoltzTraP2, band interpolation and Boltzmann transport (40 atoms, 16 bands, 556 irreducible k-points): 19 s on 4 vCPUs (AMD EPYC).", "Together these used 9.9 vCPU-hours."]}}